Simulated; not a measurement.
{"formula": "Tl2Cr2GeS6", "space_group": "C2/m", "property": "refractive index and optical absorption", "method": {"name": "r²SCAN by independent particles, moved to HSE06's gap, without excitons, local fields, phonons or spin–orbit coupling", "program": "dft", "known_error": "We have no test on magnets, and in our tests on 54 other crystals with direct gaps over 1.2 eV, it missed the refractive index measured below the gap by 3% on average."}, "notes": ["In a magnet one shift for all transitions is crude, and those within an ion's own shell, which colour many such crystals, are missing. Its magnetic order, with its orbitals, has less symmetry than the given structure, and so adds to any difference between polarisations. Domains, or warmth, would average that part out. If p, d or f levels of Tl form a band edge, spin–orbit coupling mixes them, which can brighten a weak or forbidden transition, though not one that parity forbids, and can shrink the spread between polarisations.", "HSE06 can open a false gap in a magnetic chalcogenide, pnictide or intermetallic compound of V, Cr, Fe, Co or Ni that is really a metal, or make a real gap far too wide: in one of our tests three times the measured one.", "The onsets share the error of HSE06's gap. In our tests on 44 magnetic insulators of 3d metals, HSE06 missed the measured gap, mostly an edge of absorption, by 0.7 eV on average, and was usually too wide.", "The remaining notes are on the crystal's structure and ground state.", "r²SCAN can choose the wrong magnetic order, or give one to a crystal that really has none."], "caution": "Some of these results are doubtful; see the notes after them.", "structure": {"cell": {"a": 6.094, "b": 10.608, "c": 7.811, "beta": 105.27}, "sites": [["Tl", "4g", 0, 0.1663, 0], ["Cr", "4h", 0, 0.3316, 0.5], ["Ge", "2c", 0, 0, 0.5], ["S", "4i", 0.2761, 0, 0.3284], ["S", "8j", 0.2256, 0.1655, 0.6741]], "relaxed_in": "r²SCAN", "starting_structure": "a calculated one from the Alexandria database"}, "values": {"refractive_index_at_long_wavelengths": 3.0, "electronic_permittivity": 9.0, "refractive_index_at_589_nm": 3.65, "refractive_index_at_589_nm_by_polarisation": {"at 24° from c": 3.57, "at 38° from b": 3.65, "at 33° from a": 3.72}, "birefringence_at_long_wavelengths": 0.043, "birefringence_at_589_nm": 0.158, "abbe_number": null, "onset_of_direct_absorption_at_1_per_μm_eV": 1.79, "onset_above_band_gap_eV": 0.43, "onset_of_direct_absorption_at_10_per_μm_eV": 2.32, "direct_absorption_at_589_nm_per_μm": 5.5, "efficiency_of_an_ideal_solar_cell_0.5_μm_thick_by_direct_absorption_percent": 20.6}, "ground_state": {"method": "r²SCAN", "program": "dft", "energy_above_hull_meV_per_atom": 40, "magnetic_order": "antiferromagnetic"}, "notes_on_the_results": {"notes": ["Every transition is moved up by 0.41 eV, which makes the least direct gap 1.49 eV, as in HSE06. The band gap in HSE06 is 1.37 eV, and without phonons nothing is absorbed between the two.", "The transition across r²SCAN's least direct gap is weak: its Kane energy 2|p|²/m is 0.02 eV, as a mean over polarisations. The first transition at that point whose mean Kane energy is 1 eV or more lies 2.52 eV higher.", "Some polarisation reaches 1 per μm at 1.76 eV, and at 2.03 eV all of them do, a spread of 0.26 eV. The first polarisation lies at 48° from c and the last at 37° from c, 82° apart.", "Up to 8 eV, the mean ε₂, smoothed by 0.1 eV, has a peak of 11 at 4.3 eV.", "Light of 589 nm lies above the direct gap, so the index there is the real part of a complex one, which we haven't tested and which can change fast with the wavelength. The mean index rises by 0.2579 from 656 to 486 nm, for an Abbe number of 10.3, which doesn't count, since the crystal absorbs at or near those wavelengths.", "Sunlight (AM1.5G) offers 34.1 mA/cm² above the band gap of 1.37 eV, of which a film 500 nm thick on a mirror, with no reflection at its front, absorbs 21.1 by direct transitions. With only the radiative loss of a perfect absorber with that gap, a film's efficiency would be 20.6%.", "The remaining notes are on the crystal's structure and ground state.", "In its magnetic order, a distortion strains the crystal by up to 0.3% and shifts atoms by up to 0.01 Å, which is averaged out in the structure that is given.", "Without a U, the gap in r²SCAN of a compound with moments on an open d shell can be several times too narrow."]}, "run_times": {"this_property": ["HSE06 single point with band energies (22 atoms, 18 k-points, bands at 9 k-points, spin-polarised): 94 s on 16 vCPUs (Intel Xeon).", "PBEsol+U single point (22 atoms, 8 k-points, spin-polarised): 15 s on 4 vCPUs (Intel Xeon).", "HSE06 single point (22 atoms, 18 k-points, spin-polarised): 47 s on 16 vCPUs (Intel Xeon).", "r²SCAN single point with independent-particle optics (22 atoms, 90 k-points, 216 bands, k·p interpolation between the k-points, spin-polarised): 75 s on 16 vCPUs (AMD EPYC).", "r²SCAN single point with independent-particle optics (22 atoms, 90 k-points, 1 k-point for the optics, 52 empty bands, spin-polarised): 1.7 min on 16 vCPUs (Intel Xeon).", "Together these used 86 vCPU-minutes."]}}